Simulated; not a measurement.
{"formula": "YFeNi2", "space_group": "R-3m", "property": "orbital make-up of the electronic states", "method": {"name": "r²SCAN, with Löwdin's projections of the states", "program": "our DFT code", "known_error": "In our tests on 61 crystals, our DFT code and VASP agreed within 0.05 eV on a centre and 1 point on a share nine times in ten, but another choice of orbitals often changes a share by 10 to 60% of itself, and typically moves a centre by 0.1 eV, or by 0.3 for an early metal's d and 0.7 for a metal's p."}, "notes": ["Our DFT code projects the states on free atoms' orbitals, made orthogonal by Löwdin's method, and our own script averages over energy, so counts and shares are approximate.", "A shell's centre is the mean energy of the middle 80% of its filled states, over all its element's atoms, and its marks are the means around their 10% and 90% points. Its count includes its share of the bonds, so a formally empty shell has one too.", "Energies are from the Fermi level, and states are counted down to −12 eV, or −17 for Y 4d. A shell may have gaps between its marks, so its centre is a mean and needn't be a level. Weight in a distant band can pull a mark far out, and the centre too.", "Densities of states are of both spins, and are converged to about 5%, except beside narrow peaks and in dips. Those at the Fermi level are averaged over about 0.1 eV, so beside a steep edge they take in its tail.", "The rest of the states lies in shells that aren't named, such as most elements' outer s, or in no orbital, as between the atoms. Most metals' empty p shells aren't projected on, so their neighbours' counts and shares take in part of that weight.", "The d shell of Y is wide enough to take in part of the neighbours' states, so its weight in the filled states and at the Fermi level can be too high.", "The remaining notes are on the crystal's structure and ground state.", "r²SCAN puts the magnetic metals Cr, Fe and Co too low in energy beside many of their compounds, so one that has been made can seem unstable, most of all where that element is among its competing phases.", "r²SCAN can give a metal moments that are too large, or that the real one lacks, and can choose the wrong order."], "values": {"filled_shells": {"Y 4d": {"electrons_per_atom": 2.3, "centre_eV": -2.62, "lower_mark_eV": -4.9, "upper_mark_eV": -0.6}, "Fe 3d": {"electrons_per_atom": 6.6, "centre_eV": -3.25, "lower_mark_eV": -4.7, "upper_mark_eV": -1.1}, "Ni 3d": {"electrons_per_atom": 8.8, "centre_eV": -2.3, "lower_mark_eV": -3.7, "upper_mark_eV": -1.1}}, "states_at_the_fermi_level_per_eV_per_atom": 0.48, "mean_states_per_eV_per_atom_in_ranges_from_the_fermi_level": {"−1.5 to 0 eV": 0.91, "−0.3 to 0 eV": 0.59, "0 to 0.3 eV": 0.57, "0 to 1.5 eV": 0.96}, "shares_at_the_fermi_level_percent": {"Ni 3d": 31, "Fe 3d": 23, "Y 4d": 23, "the rest": 23}, "states_at_the_fermi_level_per_eV_per_atom_of_its_element": {"Y 4d": 0.44, "Fe 3d": 0.44, "Ni 3d": 0.29}}, "structure": {"cell": {"a": 5.089, "c": 23.781}, "sites": [["Y", "3a", 0, 0, 0], ["Y", "6c", 0, 0, 0.1386], ["Fe", "3b", 0, 0, 0.5], ["Fe", "6c", 0, 0, 0.3326], ["Ni", "18h", 0.1664, 0.8336, 0.4153]], "relaxed_in": "r²SCAN", "starting_structure": "a calculated one from the Open Quantum Materials Database"}, "ground_state": {"method": "r²SCAN", "program": "our DFT code", "energy_above_hull_meV_per_atom": 20, "magnetic_order": "ferromagnetic"}, "notes_on_the_results": {"notes": ["Within 1.5 eV of the Fermi level the density of states, per eV and atom and averaged over about 0.1 eV, is highest (1.58) at −1.30 eV. Within 1.5 eV of the Fermi level it is lowest (0.44) at +0.10 eV."]}, "run_times": {"this_property": ["Our DFT code, r²SCAN single point with density of states (12 atoms, 8×8×8 k-mesh, 15×15×15 k-mesh for the density of states, spin-polarised): 2.5 min on 16 vCPUs (Intel Xeon)."]}}